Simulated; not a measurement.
{"title": "Selective deposition: MoO₂Cl₂ [dichlorodioxomolybdenum] on a layer of the inhibitor Si(nPr)(OMe)₃ [trimethoxy(propyl)silane] on bare cubic TaN(100), distorted", "layer": {"each_molecule_binds_by": "Si(nPr)(OMe)₃ → SiC₆H₁₅O₃* + ½ H₂", "molecules_in_the_full_cell": 2, "molecules_per_nm2": 1.3, "note": "The layer is taken as given here, whether or not it would form and last at a process's temperature."}, "notation": "A star marks what is bound to the surface, and an inhibitor's group is written as its formula in square brackets.", "series": [{"series": "Selective deposition: MoO₂Cl₂ [dichlorodioxomolybdenum] on a layer of Si(nPr)(OMe)₃ [trimethoxy(propyl)silane] on each surface", "what_changes": "the surface"}, {"series": "Selective deposition: each precursor on a layer of Si(nPr)(OMe)₃ [trimethoxy(propyl)silane] on bare cubic TaN(100), distorted", "what_changes": "the precursor"}, {"series": "Selective deposition: MoO₂Cl₂ [dichlorodioxomolybdenum] on a layer of each inhibitor on bare cubic TaN(100), distorted", "what_changes": "the inhibitor"}], "method": {"slab": "The slab was cut from the bulk crystal, with 3 atomic layers. The lowest is held at the bulk's places. The best arrangements from annealing with the learned potential PET-MAD-S were at most 0.01 eV lower in DFT. Learned potentials proposed the layer's packing. For this record DFT relaxed all but the 32 held atoms of the slab's 146 (Ta₄₈Si₂C₁₂H₃₀N₄₈O₆), in a periodic cell of 12.41 by 12.41 Å at 90° (1.54 nm²) that is 22.5 Å high. Those atoms and that height are the full layer's.", "dft": "Plane-wave PAW DFT, with a cutoff of 540 eV (around which the plane waves fade out), a 3×3 mesh of k-points centred on Γ, Gaussian smearing of 0.2 eV and a dipole correction. Each gas is one molecule in a box, at the same cutoff. Structures were converged on r²SCAN+rVV10's own forces, to 0.05 eV/Å, or at worst 0.1, unless a doubt says otherwise, by our optimiser, in which a learned potential only chooses the next point. Each energy is then a single point with a search for lower electronic states, magnetic ones included. The values in optB88-vdW and rev-vdW-DF2 are such single points on r²SCAN+rVV10's structures, and not those methods' own minima or saddles.", "search": "The structures were proposed by the potential PET-MAD (PET-MAD-S 1.6, learned from r²SCAN without spin), with D3(BJ) added. It would flatten this face, so its forces on the face's atoms were shifted to vanish at the clean slab's structure in DFT. For binding, the whole precursor was dropped on the layer from up to 32 starts, and the lowest were briefly annealed with the layer. A reaction's own start counts as bound too, unless the potential's way in to it has a hump that would hinder it. A lower start behind such a hump is noted, or listed as a reaction if it binds by over 1.8 eV. Each search's energies count from the lowest, in DFT, of a few forms of the layer alone, among them any lower one that it had itself made. These reactions were searched, unless a note says otherwise: the sort that is fastest on the clean face and up to two others, at the roomiest places that the layer leaves, and the likeliest of a few sorts of attack on the inhibitor. For each, the precursor was lowered into the layer from up to 32 starts, held with its bonds half made, and annealed. The lowest structures were climbed to saddles, or scanned along those bonds. Where the top was low, the precursor was also drawn back out by stages, to look for a higher point on its way in. DFT then converged the best path's top and its products, but didn't follow the path between them. A saddle has a negative curvature in DFT along the reacting bonds, and may have soft unstable motions besides. Where none was reached, the top is a structure that springs held, without the springs' energy, which can lie above or below the true saddle. Where the way in has a top too, the values are for the one whose free energy at 500 K is estimated to be higher, and each rate takes whichever is higher by its own method and temperature. A second learned potential also annealed some of the best structures, and its structure is used where DFT found that clearly lower. A lower pose or path, or another reaction altogether, may exist.", "states": "All of these are r²SCAN+rVV10's, unless a key names another method. An atom's number is its place in the cell, and a bonded neighbour is any atom within about 1.3 times the sum of the covalent radii, which at a saddle can be a mere contact. Energies count from the surface before the step, with any arriving gas far away. Atoms' moments are Hirshfeld's. The dipole is the whole cell's, and is positive where its positive end is on top. The room above a site is the mean distance to the inhibitors' nearest heavy atom from points 1.5, 3 and 4.5 Å above it, each counted up to 6 Å. Positions are those of the precursor and the atoms that hold it, with the vacuum along +z.", "rates": "Rates are by transition-state theory, from each named method's energies on r²SCAN+rVV10's structures, with a value for each temperature. The spread is the range of the methods' logarithms. rev-vdW-DF2 and optB88-vdW are close kin, so their agreement shows little. Gases are ideal, with their translation, rigid rotation, symmetry number and spin. Vibrations from the clean face are r²SCAN+rVV10's harmonic ones for the same sort of state without the inhibitor, so they leave out any entropy that crowding takes. Estimated vibrations come from a rule of ours, which turns a gas's rigid motions into soft vibrations and is fitted to calculated ones, so their prefactors are only typical ones. On 919 calculated states, most of them outside that fit, it misses the free energy's thermal part by 12% on average (about 13-fold in a rate at 280 °C), and by far more with bulky ligands, so it's shifted to match a like calculated state where there is one. Every site is taken to cover 0.2 nm², to match the calculated one, to ignore its neighbours and to trap each molecule that strikes it while it's empty. Desorption follows from that by detailed balance. “At once” marks a constant over kT/h, about 10¹³ s⁻¹, where this theory fails and no spread is given. A reaction's rate is how fast an unreacted site is converted for good, if that were its only reaction. A product can fall back until its by-product leaves, or until a further step uses it up, which is assumed to take a second. Only the time that a site spends unreacted is counted, so a rate can exceed that step's. The rate includes the wait for a molecule, so it can't exceed the collisions, and methods that all reach that limit may still differ on the barrier. Tunnelling, other conformers and a weakly bound molecule's free gliding are left out, so the spread isn't the whole error. These are single steps on an ideal face, and not rates of growth."}, "known_errors": ["A second check judged r²SCAN+rVV10's mean errors by pass marks that we fixed beforehand. Its measurements are mostly of small molecules, and its desorptions mostly of weakly bound ones, near 200 K. The 55 free-energy barriers to desorption from metals were 22% off, mostly too high, which passes, but is no better than guessing one value for all (rev-vdW-DF2 was 30% off, mostly too low, and misses). Without Au and Ag r²SCAN+rVV10's error is 32%, which would miss. The 31 on bare oxides and graphite were 18% off, which passes (rev-vdW-DF2 was 29% off, and misses). The 20 prefactors of desorption were 1.5 decades off, mostly too high, which only just passes, but is no better than guessing one value for all. The 16 free-energy barriers to a first reaction on metals were 26% off, mostly too low, which misses (rev-vdW-DF2 was 26% off, mostly too low, and misses). The 14 free-energy barriers to a layer's decomposition on metals were 51% off, mostly too high, which misses, and is no better than guessing one value for all (rev-vdW-DF2 was 50% off, and misses). The worst was four times too high, in a perfect layer that left its fragments no free site, and 3 more layers gave no value. The 10 chances that a precursor reacts at a collision were 4.2 decades off, too high in 8, which misses, and is no better than guessing one value for all (rev-vdW-DF2 was 4.0 decades off, too high in 8, and misses). About half of those references are our estimates from the dose that saturates a face, whereas the calculation is for its best site. The 12 chances that H₂ or CH₄ reacts at a collision with a metal were 1.6 decades off, too high in 12, which passes (rev-vdW-DF2 was 1.0 decades off, too high in 10, and passes). The 43 full layers' densities were 27% off, which misses. On metals the outcome was right for 42 of 43 molecules that react on heating, and 18 of 27 that leave whole, which misses. Another 5 of its slowest cases hadn't ended. No rate was checked for a precursor of Mo, Ru or Hf, on a native oxide, or for any precursor on a layer.", "The layer is one packing in a small periodic cell, on an ideal slab, and a missing molecule repeats in every cell. A real layer has a range of gaps, and boundaries and dirt, and can spread aside to make room. A co-reactant can also change it, as by hydrolysing a silane's remaining ligands. So these numbers don't say whether a real film grows. No barrier in a layer has been checked against a measurement.", "Forty cases on layers were searched again, from another seed and with twice the effort. In r²SCAN+rVV10, 76 bound states moved by 0.06 eV on average (5% of the binding), and three were lower by 0.2 to 0.9 eV. 126 reactions' tops moved by 0.15 eV (13% of their mean distance from the gas's level): 12 were lower by 0.2 to 1.3 eV, and 14 higher by 0.2 to 1.0. Both searches share their potentials and their rules for sites, and can miss the same path.", "Outside the rates, energies are electronic ones, extrapolated to no smearing, with no zero-point, thermal or entropy terms and no spin–orbit coupling. They hold for this slab and coverage, and the slab's size wasn't varied for this case.", "These are calculated steps on ideal slabs, and no forecast of whether or where a film grows, even where the methods agree. A rule that we built on such steps called 22 of 50 published cases of selective deposition rightly (44%), where always saying “no selectivity” gets 25.", "The TaN(100) slab isn't in its lowest form. The values here count from the slab as it was prepared, unless they say otherwise. We didn't test whether a state has taken a lower form.", "Our TaN(100) has only three planes, which may be too few. "], "doubts": ["Real cubic TaN has vacancies. This perfect, thin slab distorts, which lifts one top N in four and lowers the energy by about 0.17 eV for each top Ta. That pattern is this cell's, not a measured one, and an adsorbate can change it."], "on_the_full_layer": {"doubts": ["Some of these results are doubtful; see the notes after them."], "the_layer_alone": {"room_above_the_roomiest_site_Å": 3.9, "moments_muB": {"cell": 1.16}, "work_function_eV": 2.47, "cell's_moment_by_method_muB": {"r²SCAN+rVV10": 1.2, "rev-vdW-DF2": 0.0, "optB88-vdW": 0.0}, "dipole_e_Å": 1.07}, "binding": {"doubts": ["Some of these results are doubtful; see the notes after them."], "value": {"quantity": "adsorption energy of the whole precursor, which is negative where it binds", "eV": {"r²SCAN+rVV10": -6.15, "optB88-vdW": -5.65, "rev-vdW-DF2": -5.41}, "agreement": "The slab's 3 methods with dispersion agree on the sign, and span 0.74 eV, or 12% of r²SCAN+rVV10's value."}, "held_by": "bonding of its O to the face's Ta, bonding of its Cl to the face's Ta and bonding of its Mo to the face's N", "shortest_distances_Å": {"its Cl to the face's Ta": 2.49, "its O to the face's Ta": 1.89}, "height_of_its_Mo_above_the_undisturbed_layer's_highest_heavy_atom_Å": -2.5, "bader_charge_of_the_bound_molecule_e": -1.91, "notes": ["optB88-vdW's values are less sure, since the program warned of the bound precursor and the layer alone (density in vacuum).", "In optB88-vdW the atoms' moments differ much from r²SCAN+rVV10's in the bound precursor and the layer alone.", "rev-vdW-DF2's values are less sure, since the program warned of the bound precursor and the layer alone (density in vacuum).", "In rev-vdW-DF2 the atoms' moments differ much from r²SCAN+rVV10's in the bound precursor and the layer alone."], "notes_on_the_results": {"doubts": ["The program warned of the electronic state or energy of the bound precursor (density in vacuum)."]}}, "reactions": [{"sort": "scission of its Mo–Cl bond", "equation": "MoO₂Cl₂ → MoO₂Cl* + Cl*", "outcome": "Its products didn't keep their bonds as DFT relaxed them."}, {"sort": "the reaction of a pose as DFT relaxed it", "equation": "MoO₂Cl₂ → its products* (Mo–Cl parted)", "outcome": "A pose that the learned potential had reached from the gas, with springs keeping the precursor whole, reacted as DFT relaxed it. No barrier before that pose was searched for.", "doubts": ["Some of these results are doubtful; see the notes after them."], "values": [{"quantity": "reaction energy with all the products on the surface, from the layer and the gas apart", "eV": {"r²SCAN+rVV10": -5.66, "optB88-vdW": -5.13, "rev-vdW-DF2": -4.79}, "agreement": "The slab's 3 methods with dispersion agree on the sign, and span 0.87 eV, or 15% of r²SCAN+rVV10's value."}], "notes": ["optB88-vdW's values are less sure, since the program warned of the products on the surface and the layer alone (density in vacuum).", "In optB88-vdW the atoms' moments differ much from r²SCAN+rVV10's in the products on the surface and the layer alone.", "rev-vdW-DF2's values are less sure, since the program warned of the products on the surface and the layer alone (density in vacuum).", "In rev-vdW-DF2 the atoms' moments differ much from r²SCAN+rVV10's in the products on the surface and the layer alone."], "states": [{"state": "the products on the surface", "energy_eV": -5.66, "height_of_its_Mo_above_the_undisturbed_layer's_highest_heavy_atom_Å": -2.6, "bonded_neighbours_Å": {"Mo147": "O148 1.93, O149 1.99, N96 2.25, Cl150 2.34, Cl151 2.95"}, "bader_charges_e": {"Mo147": 1.39}, "moments_muB": {"cell": -0.09, "Mo147": 0.02}, "work_function_eV": 3.52, "dipole_e_Å": 0.02}], "notes_on_the_results": {"doubts": ["The program warned of the electronic state or energy of the products on the surface (density in vacuum)."]}}], "not_searched": ["No further reaction was searched, since in the learned potential the precursor reacts freely with the face itself."], "note_on_the_rates": "The bound precursor hardly leaves at these temperatures, so its metal is taken up however slowly it then reacts.", "rates": {"celsius": [250, 400, 550], "gas_pressure_Pa": 10, "log10_collisions_with_a_site_per_second": [4.2, 4.2, 4.1], "the_whole_molecule": {"vibrations": "estimated", "entropy_of_adsorption_J_per_mol_K_at_400_C_and_1_bar": -227, "desorption": {"log10_prefactor_per_second_at_400_C": 19.8, "arrhenius_activation_energy_eV_at_400_C": {"r²SCAN+rVV10": 6.07, "rev-vdW-DF2": 5.34, "optB88-vdW": 5.57}, "log10_rate_constant_per_second": {"r²SCAN+rVV10": [-38.7, -25.7, -17.4], "rev-vdW-DF2": [-31.6, -20.2, -12.9], "optB88-vdW": [-33.9, -21.9, -14.3], "spread": [7.1, 5.5, 4.5]}}, "log10_share_of_sites_taken_if_it_did_not_react": {"r²SCAN+rVV10": [0.0, 0.0, 0.0], "rev-vdW-DF2": [0.0, 0.0, 0.0], "optB88-vdW": [0.0, 0.0, 0.0], "spread": [0.0, 0.0, 0.0]}}, "reactions": [{"equation": "MoO₂Cl₂ → its products* (Mo–Cl parted)", "note": "No barrier was found on the path to its product.", "vibrations": "estimated", "log10_rate_of_first_reaching_its_product_per_site_per_second": {"r²SCAN+rVV10": [4.2, 4.2, 4.1], "rev-vdW-DF2": [4.2, 4.2, 4.1], "optB88-vdW": [4.2, 4.2, 4.1], "spread": [0.0, 0.0, 0.0]}, "log10_rate_per_site_per_second": {"r²SCAN+rVV10": [-4.7, -3.7, -3.0], "rev-vdW-DF2": [-6.0, -4.7, -3.8], "optB88-vdW": [-5.0, -3.9, -3.2], "spread": [1.3, 1.0, 0.8]}}]}, "notes_on_the_results": {"doubts": ["The single point of the layer alone lies 0.07 eV below the run that made its structure, so the two are probably in different electronic states.", "The program warned of the electronic state or energy of the layer alone (density in vacuum)."]}}, "run_times": ["annealing of the layer with the learned potential PET-MAD and D3(BJ), 2 runs (121 to 146 atoms): 210 to 445 s each on 16 vCPUs (AMD EPYC, Intel Xeon).", "search for the precursor's poses on the layer with the learned potential PET-MAD and D3(BJ), 2 runs (126 to 151 atoms): 613 to 877 s each on 16 vCPUs (AMD EPYC, Intel Xeon).", "search for the precursor's reaction in the layer with the learned potential PET-MAD and D3(BJ), 2 runs (126 to 151 atoms): 1,914 to 2,253 s each on 16 vCPUs (Intel Xeon).", "r²SCAN+rVV10 relaxation of a molecule in the DFT code, with the learned potential PET-MAD choosing the steps (5 atoms): 22 s on 8 vCPUs (AMD EPYC).", "r²SCAN+rVV10 single point of a molecule in the DFT code, with a search for lower electronic states (5 atoms): 33 s on 8 vCPUs (AMD EPYC).", "r²SCAN+rVV10 relaxation, with the learned potential PET-MAD choosing the steps, 11 runs (121 to 151 atoms): 146 to 3,519 s each on 16 vCPUs (AMD EPYC, Intel Xeon).", "anneals by molecular dynamics, and relaxations with a learned potential, and not DFT, 3 runs (126 to 151 atoms): 138 to 170 s each on one shared H100.", "r²SCAN+rVV10 single point, with a search for lower electronic states, 8 runs (121 to 151 atoms): 3,291 to 7,862 s each on 32 vCPUs (AMD EPYC, Intel Xeon).", "rev-vdW-DF2 single point, with a search for lower electronic states, 8 runs (121 to 151 atoms): 520 to 876 s each on 32 vCPUs (AMD EPYC, Intel Xeon).", "optB88-vdW single point, with a search for lower electronic states, 8 runs (121 to 151 atoms): 414 to 849 s each on 32 vCPUs (AMD EPYC, Intel Xeon).", "rev-vdW-DF2 single point of a molecule in the DFT code, with a search for lower electronic states (5 atoms): 16 s on 8 vCPUs (AMD EPYC).", "optB88-vdW single point of a molecule in the DFT code, with a search for lower electronic states (5 atoms): 15 s on 8 vCPUs (AMD EPYC).", "r²SCAN+rVV10 search for a saddle in the DFT code, with the learned potential PET-MAD choosing the steps, 2 runs (126 atoms): 1,748 to 1,948 s each on 16 vCPUs (AMD EPYC, Intel Xeon)."]}